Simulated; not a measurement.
{"title": "Diffusion of Au through WC, by C vacancies", "series": ["Au in conducting carbides, on a non-metal's site", "Guests in WC, on the C site"], "method": "Plane-wave PAW DFT in our DFT code, in a neutral periodic cell of the ideal crystal, of fixed size, at 0 K, with no zero-point energy or spin–orbit coupling. The learned potential PET-OMat-S 1.0 proposed starting structures, and gives none of the values. r²SCAN relaxed them with quicker settings: a 2×2×2 k-mesh, a smearing of 0.2 eV, coarser grids, larger cores for a host's late metals, and plane waves that fade out around 390 eV. r²SCAN's energies are single points at those structures, on a 6×6×6 mesh (interpolated from a coarser one) with that cutoff at 450 eV and a search for lower electronic and magnetic states, and are extrapolated from a smearing of 0.1 eV to none. PBEsol, RPBE and optB86b-vdW gave single points on the coarse mesh, with spin only where r²SCAN has moments and with those structures stretched to each one's own lattice, and take r²SCAN's correction for the mesh.", "search": "The potential found 9 forms and tried 47 paths between them. r²SCAN then made 10 relaxations, screened the saddles that could matter by single points, and made 6 climbing-image elastic bands, from bent starts. No saddle's vibrations were calculated. The search allows one vacancy, within 5.2 Å of the guest, and at most one host atom on a wrong site, so it leaves out clusters of vacancies. This is diffusion through the perfect lattice, while in a real film grain boundaries are often much faster.", "definitions": "The migration barrier is the highest saddle of the lowest path found on which the guest can travel without end, over the defect's lowest form. The pair has to travel as a whole, so the vacancy must also get round the guest, or leave it and come back. A binding energy is positive where the two attract. The activation energies are the highest saddle over the lone guest on its site, with and without the cost of making the vacancy, and hold at low temperature while few guests are paired. But where a vacancy costs less than the binding energy, most guests on these sites are paired in equilibrium, so the one with equilibrium vacancies counts from the pair, and equals the migration barrier. Clusters aren't allowed for. A guest that prefers another sort of site has to pay that difference too. A removed host atom goes to a reservoir at either of two limits. Each is where the host meets that pure element (body-centred cubic W; diamond) or, if that comes first, where the other element's vacancies cost nothing. Each method has its own limits, which are named as in r²SCAN. These are outer bounds, which ignore antisites, the host's other compounds and any that the guest would form. A relaxation volume is by how much the defect would swell the crystal at a fixed shape (which the bulk modulus also assumes), and directions are on the conventional cell's three axes.", "known_errors": "Against measurements, the main method's activation energies with equilibrium vacancies, taken at a pure element's chemical potential or midway between the two and not at these records' narrower limits, were 51% off on average (2.25 eV, and at worst 101% too high, for Mo in MoSi₂) for 10 cases in TiC, ZrC, NbC, NiAl, MoSi₂, TiSi₂, CoSi₂ and TiN, and 9 were too high. That misses our mark for the values. The other functionals erred alike. The cell's size and the search's limits explain a part. The rest, which wasn't tested, is probably that real samples are off stoichiometry, and diffuse by clusters of defects or along boundaries. So diffusion in a real film may be many decades faster. The barrier wasn't checked apart from the other terms. In tests, a final mesh 1.6 times as dense moved 9 barriers by 0.01 eV on average (0.4% of their size, and 0.03 eV at most), and 21 vacancies' formation energies by 0.03 eV on average (1.4% of their size, and 0.13 eV at most). Cells of twice the size moved 14 barriers by 0.09 eV on average (3.0% of their size, and 0.39 eV at most), and 12 vacancies' formation energies by 0.07 eV on average (2.3% of their size, and 0.29 eV at most). VASP in our DFT code's place moved 7 barriers by 0.01 eV on average (0.3% of their size, and 0.02 eV at most), and 4 vacancies' formation energies by 0.01 eV on average (0.3% of their size, and 0.02 eV at most). The search can miss a lower path or form. Of 53 routes that a test searched again, twice as hard and with other potentials, 4 ended with a saddle or a resting form over 0.1 eV lower, and 2 with one that much higher, by up to 23% of the barrier. Binding energies are less sure in proportion. The denser mesh moved 7 of them by 0.03 eV on average (9% of their size, and 0.06 eV at most), and the larger cells moved 10 by 0.04 eV (10%, and 0.14 eV at most).", "doubts": ["Some of these results are doubtful; see the notes after them."], "host": {"name": "WC", "structure": "WC type", "space_group": "P-6m2 (187)", "r²SCAN lattice constants, Å": [2.913, 2.913, 2.836], "r²SCAN bulk modulus, GPa": 404, "supercell": "128 sites, at least 11.34 Å from their images", "formation energy, eV per atom": {"r²SCAN": -0.23, "PBEsol": -0.25, "RPBE": -0.2, "optB86b-vdW": -0.25}, "r²SCAN mean Bader charges, e": {"W": 1.49, "C": -1.49}, "r²SCAN chemical potentials, in eV from the pure elements'": {"W-rich": {"W": 0.0, "C": -0.46}, "C-rich": {"W": -0.46, "C": 0.0}}}, "values": {"migration barrier, eV": {"r²SCAN": 4.15, "PBEsol": 3.85, "RPBE": 3.77, "optB86b-vdW": 3.9}, "vacancy's formation energy, eV": {"against pure C": {"r²SCAN": 2.63, "PBEsol": 2.65, "RPBE": 2.4, "optB86b-vdW": 2.65}, "W-rich": {"r²SCAN": 2.17, "PBEsol": 2.16, "RPBE": 2.0, "optB86b-vdW": 2.16}, "C-rich": {"r²SCAN": 2.63, "PBEsol": 2.65, "RPBE": 2.4, "optB86b-vdW": 2.65}}, "activation energy with equilibrium vacancies, eV": {"W-rich": {"r²SCAN": 5.47, "PBEsol": 5.18, "RPBE": 4.96, "optB86b-vdW": 5.19}, "C-rich": {"r²SCAN": 5.94, "PBEsol": 5.67, "RPBE": 5.36, "optB86b-vdW": 5.68}}, "binding energy of the lowest pair, eV": {"r²SCAN": 0.85, "PBEsol": 0.84, "RPBE": 0.8, "optB86b-vdW": 0.87}, "activation energy at a fixed concentration of vacancies, eV": {"r²SCAN": 3.3, "PBEsol": 3.01, "RPBE": 2.96, "optB86b-vdW": 3.03}, "r²SCAN binding energy of a pair 5.05 Å apart, partly with the quicker settings, eV": -0.03, "the path's highest hop that moves the guest": {"in which": "the guest moves 2.67 Å", "its top over the lowest pair, eV": {"r²SCAN": 1.97, "PBEsol": 1.99, "RPBE": 1.82, "optB86b-vdW": 1.99}}, "directions": "That barrier is for travel within the (0 0 1) plane or any equivalent. A vacancy that goes further than 5.2 Å from the guest wasn't tried, and might open more directions at that barrier.", "migration barrier in all three dimensions (an upper bound), eV": {"r²SCAN": 4.97, "PBEsol": 4.98, "RPBE": 4.6, "optB86b-vdW": 4.87}, "agreement": "r²SCAN, PBEsol, RPBE and optB86b-vdW put the migration barrier from 3.77 to 4.15 eV, a spread of 9% of r²SCAN's value."}, "rates": {"about": "Each is log₁₀ of a rate in s⁻¹, as ν exp(−E/kT) with that functional's energy. ν is 13 THz, the frequency in a sine-shaped well of the limiting hop's r²SCAN height, length and mass. That leaves out the entropy and the number of equivalent hops, which can add two or more decades, and an error of 0.1 eV is 0.75 decades at 400 °C.", "one pair's passages over the highest saddle": {"100 °C": {"r²SCAN": -42.9, "PBEsol": -38.9, "RPBE": -37.8, "optB86b-vdW": -39.5}, "400 °C": {"r²SCAN": -18.0, "PBEsol": -15.7, "RPBE": -15.1, "optB86b-vdW": -16.1}, "800 °C": {"r²SCAN": -6.4, "PBEsol": -5.0, "RPBE": -4.6, "optB86b-vdW": -5.2}}}, "the lowest form, in r²SCAN": {"form": "The guest is on a site of C, 0.65 Å from its centre. Empty or shared sites: W (1.5 Å from the guest), C (3.5 Å from the guest). An atom of W (2.4 Å from the guest) lies off the sites, 2.12 Å from an atom of C.", "guest's nearest atoms' distances, Å": {"W": [2.41, 2.42, 2.45, 2.45, 2.71, 2.75], "C": [2.49, 2.57, 2.65, 2.95, 3.06]}, "guest's Bader charge, e": -0.73, "guest's Bader volume, Å³": 16.0, "guest's moment, μB": 0.0, "relaxation volume, Å³": 14.4, "atoms around the guest (x y z from it, Å)": "W -2.07 0.61 1.09; W 1.20 0.62 -2.00; W -0.44 -2.15 1.08; W 1.79 0.50 1.59; C -0.44 -0.33 2.43; C 1.10 2.27 -0.50; C 2.60 -0.29 -0.46; W -1.86 0.58 -1.88; W -0.38 -1.98 -1.87; C -1.87 2.24 -0.43; C 1.05 -2.84 -0.44; W -0.38 3.05 0.98; C -0.38 -0.28 -3.25; C -3.31 -0.28 -0.44; W 2.53 -2.02 0.93; C -1.84 -2.82 -0.42"}, "the highest saddle, in r²SCAN": {"on a hop in which": "an atom of C moves 2.97 Å", "that atom's nearest atoms' distances, Å": {"W": [2.06, 2.07, 2.34, 2.35, 2.42, 2.43], "Au": [2.09]}, "guest's nearest atoms' distances, Å": {"C": [2.09, 2.49], "W": [2.3, 2.44, 2.44, 2.47, 2.56, 2.56]}, "guest's Bader charge, e": -0.66, "guest's Bader volume, Å³": 14.6, "guest's moment, μB": 0.0, "relaxation volume, Å³": 17.8, "atoms around the guest (x y z from it, Å)": "C 1.79 -1.05 -0.24; W -1.68 0.96 1.24; W 1.99 0.86 1.11; W 0.24 -2.16 1.11; W -1.47 0.84 -1.79; C 0.14 -0.09 2.48; W 1.63 0.81 -1.80; W 0.10 -1.83 -1.79; C -1.41 2.51 -0.32; C -2.89 -0.05 -0.32; C 1.62 2.45 -0.33; C -1.32 -2.64 -0.33; C 0.10 -0.06 -3.14; W 0.12 3.29 1.11; W -2.79 -1.76 1.11"}, "path": {"about": "Energies here are r²SCAN's with the quicker settings, over form A, which is the lowest with the final ones. These hops can be repeated without end, and each round advances the guest by 2.52 Å along [1 -1 0] on average.", "forms": {"A": {"energy, eV": 0.0, "form": "The guest is on a site of C, 0.65 Å from its centre. Empty or shared sites: W (1.5 Å from the guest), C (3.5 Å from the guest). An atom of W (2.4 Å from the guest) lies off the sites, 2.12 Å from an atom of C."}, "B": {"energy, eV": 0.45, "form": "The guest is on a site of C, 0.13 Å from its centre. Empty site: C (2.8 Å from the guest)."}, "C": {"energy, eV": 2.63, "form": "The guest is on a site of C, 0.31 Å from its centre. Empty or shared sites: C (2.6 Å from the guest), C (2.7 Å from the guest). An atom of C (3.1 Å from the guest) lies off the sites, 1.57 Å from an atom of C."}}, "hops": [{"from": "B", "to": "C", "in which": "an atom of C moves 1.66 Å", "top, eV": 2.94}, {"from": "C", "to": "B", "in which": "an atom of C moves 1.66 Å", "top, eV": 2.94}, {"from": "B", "to": "B", "in which": "an atom of C moves 2.97 Å", "top, eV": 4.11}, {"from": "B", "to": "B", "in which": "the guest moves 2.67 Å", "top, eV": 1.9}]}, "notes_on_the_results": {"doubts": ["A host atom's hop limits the path, and atoms can take wrong sites well under its top. Cycles with two host atoms on wrong sites weren't tried, so the barrier is an upper bound.", "The host's atoms are arranged otherwise in the lowest pair than round the lone vacancy. The other methods take r²SCAN's choice for each, which may itself make their binding energies differ."]}, "run_times": ["r²SCAN relaxation of the perfect supercell, in our DFT code (128 atoms): 47 s on 16 vCPUs (AMD EPYC).", "r²SCAN single points at the full cutoff, on the fine mesh with a search for lower electronic states, and on the coarse mesh, in our DFT code, 8 runs (127 to 128 atoms): 473 to 1,786 s each on 16 vCPUs (AMD EPYC, Intel Xeon).", "single points in PBEsol, RPBE, optB86b-vdW, in our DFT code, 4 runs (127 to 128 atoms): 90 to 3,256 s each on 8 vCPUs (AMD EPYC, Intel Xeon).", "relaxations of a reference crystal or molecule in each functional, in our DFT code, 8 runs (1 to 8 atoms): 5 to 17 s each on 8 vCPUs (AMD EPYC, Intel Xeon).", "a search for forms and paths with the learned potential PET-OMat-S 1.0, which only proposes structures (127 atoms): 599 s on 8 vCPUs (Intel Xeon).", "a stretch of the search for the lowest path, which is many r²SCAN relaxations and elastic bands, in our DFT code, 2 runs (127 atoms): 60 to 3,018 s each on 16 vCPUs (AMD EPYC, Intel Xeon).", "a search for single sites' forms with the learned potential PET-OMat-S 1.0, which only proposes structures, 2 runs (127 to 128 atoms): 47 to 397 s each on 4 vCPUs (AMD EPYC).", "r²SCAN relaxations of one site, in our DFT code, 2 runs (127 to 128 atoms): 54 to 61 s each on 8 vCPUs (AMD EPYC)."]}